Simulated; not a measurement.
{"material": "amorphous Ga₂₉Ge₂₆Te₄₅", "family": "infrared chalcogenide glasses", "design": {"base": "Te", "second": "Ga", "second_percent": 29, "third": "Ge", "third_percent": 26, "fourth": null, "fourth_percent": 0}, "nominal_atomic_percent": {"Ga": 29.0, "Ge": 26.0, "Te": 45.0}, "method": "One cell of this glass, which learned potentials quenched from the melt and DFT then relaxed. One cell's values scatter about the glass's. The melts were cooled under a load, which was chosen to bring six trial glasses near their measured densities. So fast a quench leaves more disorder than a real glass has, and the composition may really crystallise or unmix. VASP then calculated the cells in r²SCAN+rVV10 at one k-point, without spin. A cell counts as relaxed if no force is over 0.15 eV/Å. A learned potential proposes how the ions follow a strain or a field, and directions in which it slides are pinned. That can leave one cell's modulus a fifth too high. The moduli are Voigt's averages, an upper bound. Neighbours are counted within 0.4 Å of the sum of their covalent radii but not across four-membered rings, and their means are over the atoms. The mean bond length averages each kind of bond's median. The formation energy is from the elements' crystals and molecules, whose runs had their own cutoff and k-meshes, with no correction. The electrons' responses are plain r²SCAN's. The spectrum is of independent electrons on a finer mesh, with the empty bands raised by HSE06's shift. Tauc's line is fitted where α is 100,000 to 400,000 per cm. The index is at 1550 nm, from that spectrum alone. The index leaves out the defects' absorption, below the Tauc gap or under 0.25 eV in r²SCAN. A nearly gapless cell's index can be a fifth from the others'.", "check_against_measurements": {"summary": "Against measurements on chalcogenide films and glasses, this method's mean error, and its root-mean-square error in a change, were: density 3% low and 4% (32 cases, and 1 with no value); Young's modulus 14% low and 20% (32 cases); index 7% high and 11% (18 cases); dielectric constant κ 4% high and 24% (8 cases, and 2 with no value); Tauc gap 22% low and 29% (27 cases). Over amorphous materials of all sorts, they were 1% high and 2% for 50 bond lengths, and 1% high and 13% for 53 coordination numbers. Between like materials the Tauc gap did no better than predicting no change. There were too few cases to judge dielectric constant κ. No formation energy or thermal conductivity was compared.", "properties": {"density": {"bar": "met", "least_change_taken_as_resolved": "10%"}, "Young's modulus": {"bar": "missed, with an error in a change of 20%, against a bar of 13% and 44% for predicting no change", "least_change_taken_as_resolved": "22%"}, "refractive index": {"bar": "missed, with an error in a change of 11%, against a bar of 3.5% and 22% for predicting no change", "least_change_taken_as_resolved": "13%"}, "mean bond length": {"bar": "missed, with an error in a change of 2.7% among films, against a bar of 2% and 22% for predicting no change", "least_change_taken_as_resolved": "4%"}, "mean coordination number": {"bar": "missed, with an error in a change of 13% (15% among films), against a bar of 10% and 69% for predicting no change", "least_change_taken_as_resolved": "17%"}}, "failed": {"Tauc gap, between like materials": "an error in a change of 29%, against a bar of 9% and 24% for predicting no change"}}, "atoms_in_the_cell": {"Ga": 30, "Ge": 27, "Te": 46}, "density_g_per_cm3": 5.362, "youngs_modulus_gpa": 39.862, "mean_coordination": 3.437, "mean_bond_length_angstrom": 2.626, "formation_energy_ev_per_atom": -0.132, "static_dielectric_constant": 17.025, "refractive_index": 3.803, "tauc_gap_ev": 0.858, "bulk_modulus_gpa": 25.379, "shear_modulus_gpa": 16.096, "electronic_dielectric_constant": 12.376, "hse06_gap_between_levels_at_gamma_ev": 0.615, "failures": [], "structure_from_the_learned_potential": {"cubic_cell_side_angstrom": 14.522, "positions_angstrom": {"Ga": [[6.849, 11.485, 6.476], [2.993, 0.444, 4.9], [8.896, 0.319, 6.321], [10.47, 10.191, 11.661], [3.443, 4.76, 9.757], [14.05, 12.745, 4.112], [10.283, 13.805, 9.565], [6.778, 3.007, 6.357], [10.728, 12.137, 5.248], [1.956, 7.632, 8.661], [2.606, 11.629, 9.63], [13.962, 9.401, 1.874], [7.883, 2.263, 13.602], [1.183, 5.61, 0.902], [5.293, 5.508, 0.594], [11.089, 13.746, 1.156], [9.362, 1.53, 9.713], [4.821, 7.491, 11.619], [2.792, 11.376, 5.407], [9.202, 5.106, 1.542], [12.99, 3.177, 8.594], [3.856, 1.752, 14.037], [9.762, 5.096, 10.111], [11.867, 6.849, 13.943], [8.255, 6.479, 3.267], [1.009, 1.394, 8.88], [3.829, 3.843, 3.51], [10.569, 9.667, 2.551], [3.527, 12.505, 12.662], [8.102, 8.454, 14.514]], "Ge": [[9.424, 9.623, 9.542], [5.498, 9.254, 10.072], [7.675, 5.911, 9.083], [11.5, 9.869, 4.782], [10.803, 11.332, 0.756], [2.659, 7.937, 3.562], [8.879, 14.115, 12.4], [3.886, 1.894, 1.948], [10.762, 3.79, 4.888], [10.949, 7.71, 5.994], [1.178, 13.34, 2.389], [11.613, 6.752, 10.085], [11.176, 8.467, 8.313], [7.446, 8.354, 8.932], [7.151, 5.415, 6.727], [1.262, 9.368, 5.232], [0.392, 3.952, 11.644], [7.564, 12.066, 12.85], [9.282, 5.866, 5.382], [13.826, 10.319, 4.135], [3.479, 12.464, 1.858], [0.086, 13.46, 0.199], [1.306, 13.355, 5.719], [5.209, 7.007, 6.065], [0.16, 8.342, 7.165], [9.167, 10.421, 13.634], [6.455, 11.421, 10.739]], "Te": [[8.312, 11.958, 8.84], [4.622, 13.243, 10.334], [1.67, 8.262, 0.986], [7.139, 1.071, 8.245], [0.857, 13.227, 8.363], [1.95, 0.095, 13.05], [3.697, 9.617, 8.206], [9.752, 3.039, 11.862], [13.571, 4.757, 13.964], [5.466, 6.019, 3.33], [14.521, 2.397, 6.701], [13.308, 10.998, 14.311], [4.256, 10.437, 3.406], [12.078, 7.519, 1.928], [7.479, 8.96, 6.346], [12.792, 0.713, 14.426], [11.376, 12.733, 11.635], [7.971, 9.017, 2.579], [1.368, 1.432, 2.704], [10.451, 3.422, 8.106], [1.457, 5.052, 3.477], [2.971, 5.616, 7.334], [1.852, 10.657, 11.924], [12.548, 8.454, 11.926], [11.8, 14.109, 3.709], [3.22, 2.192, 10.0], [3.169, 4.462, 13.91], [13.54, 1.684, 10.715], [7.018, 3.579, 1.124], [8.674, 0.114, 0.565], [8.529, 2.195, 4.511], [13.873, 5.492, 9.58], [5.449, 7.972, 14.17], [4.11, 2.667, 5.883], [11.208, 3.688, 2.212], [2.271, 6.824, 11.199], [5.413, 11.88, 14.339], [4.677, 12.793, 6.734], [4.944, 14.325, 3.166], [5.831, 1.368, 12.354], [13.145, 10.125, 8.328], [5.893, 5.161, 10.879], [11.319, 13.977, 7.178], [8.217, 12.789, 4.692], [9.296, 6.246, 13.632], [13.24, 6.44, 5.983]]}}, "structure_relaxed_by_dft": {"cubic_cell_side_angstrom": 14.538, "positions_angstrom": {"Ga": [[6.808, 11.522, 6.568], [2.85, 0.558, 4.913], [8.835, 0.268, 6.265], [10.518, 10.207, 11.658], [3.427, 4.822, 9.772], [14.02, 12.748, 4.116], [10.338, 13.862, 9.544], [6.743, 3.01, 6.31], [10.71, 12.134, 5.236], [1.921, 7.74, 8.779], [2.596, 11.69, 9.68], [14.014, 9.401, 1.919], [7.913, 2.22, 13.577], [1.204, 5.628, 0.913], [5.293, 5.504, 0.568], [11.106, 13.773, 1.111], [9.422, 1.587, 9.638], [4.826, 7.496, 11.668], [2.754, 11.347, 5.539], [9.224, 5.073, 1.509], [13.007, 3.208, 8.556], [3.877, 1.704, 14.082], [9.754, 5.081, 10.096], [11.912, 6.891, 13.962], [8.359, 6.491, 3.248], [0.975, 1.417, 8.888], [3.816, 3.848, 3.53], [10.615, 9.69, 2.55], [3.618, 12.5, 12.71], [8.15, 8.477, 14.495]], "Ge": [[9.44, 9.617, 9.561], [5.466, 9.257, 10.108], [7.655, 5.911, 9.059], [11.498, 9.854, 4.81], [10.87, 11.352, 0.738], [2.754, 7.912, 3.662], [8.905, 14.094, 12.341], [3.877, 1.871, 1.979], [10.75, 3.719, 4.834], [10.948, 7.683, 6.026], [1.179, 13.349, 2.448], [11.628, 6.75, 10.105], [11.186, 8.458, 8.319], [7.43, 8.35, 8.99], [7.143, 5.43, 6.675], [1.289, 9.314, 5.277], [0.381, 3.935, 11.66], [7.583, 12.065, 12.852], [9.311, 5.846, 5.393], [13.853, 10.312, 4.192], [3.496, 12.445, 1.917], [0.103, 13.486, 0.248], [1.288, 13.352, 5.73], [5.214, 7.036, 5.929], [0.141, 8.356, 7.204], [9.229, 10.452, 13.632], [6.477, 11.411, 10.756]], "Te": [[8.365, 11.963, 8.845], [4.65, 13.236, 10.347], [1.727, 8.276, 1.075], [7.157, 1.1, 8.238], [0.851, 13.277, 8.368], [1.962, 0.047, 13.025], [3.669, 9.715, 8.235], [9.809, 3.014, 11.843], [13.587, 4.782, 13.98], [5.562, 5.919, 3.265], [0.04, 2.423, 6.681], [13.372, 10.979, 14.318], [4.259, 10.424, 3.524], [12.121, 7.505, 1.956], [7.352, 8.965, 6.417], [12.846, 0.719, 14.419], [11.427, 12.753, 11.619], [8.018, 9.017, 2.545], [1.309, 1.459, 2.681], [10.475, 3.502, 8.018], [1.397, 4.994, 3.452], [3.011, 5.777, 7.383], [1.9, 10.665, 11.972], [12.597, 8.47, 11.922], [11.768, 14.115, 3.666], [3.16, 2.252, 10.042], [3.156, 4.463, 13.935], [13.49, 1.69, 10.676], [7.024, 3.567, 1.053], [8.652, 0.052, 0.518], [8.489, 2.164, 4.467], [13.91, 5.493, 9.58], [5.504, 7.983, 14.178], [4.044, 2.735, 5.952], [11.197, 3.575, 2.127], [2.276, 6.842, 11.286], [5.49, 12.05, 14.448], [4.684, 12.889, 6.794], [4.887, 14.359, 3.314], [5.816, 1.386, 12.35], [13.113, 10.179, 8.267], [5.892, 5.157, 10.89], [11.308, 14.03, 7.115], [8.167, 12.705, 4.685], [9.353, 6.252, 13.621], [13.257, 6.432, 6.046]]}}, "run_times": ["melt and quench on a learned NEP in LAMMPS, and an anneal on PET-MAD-S 1.6, 6 runs (97 to 103 atoms): 920 to 1,203 s each on 4 vCPUs (AMD EPYC).", "r²SCAN+rVV10 relaxation in VASP, 6 runs (97 to 103 atoms): 450 to 931 s each on 16 vCPUs (AMD EPYC, Intel Xeon).", "r²SCAN response to a field in VASP, 4 runs (97 to 103 atoms): 1,137 to 2,925 s each on 16 vCPUs (AMD EPYC, Intel Xeon).", "r²SCAN+rVV10 force constants in VASP, 4 runs (97 to 103 atoms): 474 to 1,434 s each on 16 vCPUs (AMD EPYC, Intel Xeon).", "r²SCAN+rVV10 elastic constants in VASP, 6 runs (97 to 103 atoms): 613 to 2,022 s each on 16 vCPUs (AMD EPYC).", "HSE06 levels in VASP, 4 runs (97 to 103 atoms): 127 to 374 s each on 16 vCPUs (AMD EPYC).", "r²SCAN optical spectrum in VASP, 4 runs (97 to 103 atoms): 311 to 694 s each on 16 vCPUs (AMD EPYC, Intel Xeon)."]}